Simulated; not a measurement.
{"material": "Zr₅Si₃ on InAlP₂(001)", "family": "semiconductors under one contact", "design": {"semiconductor": "InAlP2", "face": "(001)", "contact": "Zr5Si3"}, "name": "Zr₅Si₃ on InAlP₂(001)", "semiconductor": "InAlP2", "semiconductor_face": "(001)", "contact": "Zr5Si3", "contact_structure": "Mn₅Si₃ type", "contact_space_group": "P6_3/mcm", "spin": "none, so any magnetic order is left out", "terminating_element": null, "segregated_element": null, "method": "Periodic cells of alternating semiconductor and contact, each with two interfaces and its own orientation of the contact, which takes the strain. The learned potential PET-MAD chose each cell's endings and arrangement. Our DFT code then relaxed all but the semiconductor's middle in r²SCAN (PAW, 480 eV). A barrier joins r²SCAN's Fermi level to the bulk's HSE06 band edges through the electrostatic potential in that middle, with spin–orbit coupling in the valence edge. It and the interface energy are means of the cell's two interfaces. The interface energy is against the bulk semiconductor and the strained contact, whose strain energy is the learned potential's, at the chemical potentials given, which are in the middle of any range that is left free, and against the pure element for any added atoms. That with no reservoir has each cell at the potentials that favour it least, of those that the two crystals allow with the difference between the two mixed elements held as given. A relaxation has settled once its forces are under 0.12 eV/Å and the next step promises under 0.03 eV, or once they are under 0.35 eV/Å and two steps have gained under 0.03 eV.", "check_against_measurements": {"summary": "The calculated electron barriers were compared with 84 published values, for cleanly laid metals and a few silicides on 16 semiconductors, and their difference between two semiconductors under one contact was 0.42 eV off (root mean square), or 0.38 eV without two partly finished cases. Diamond, SiC, GaN and ZnO were then set aside, as their barriers had been 0.6 to 1.2 eV off in separate checks of changing the contact, and on the other eleven it was 0.30 eV off, against 0.58 eV for predicting none, with barriers that were 0.16 eV too low on average, and nearly 0.4 eV on ZnS, ZnTe and CdTe. The difference between two contacts on one III–V crystal was worse than predicting none, and so was that between two nitrides or other such compounds on Si or Ge. On Ge, counting a later comparison, six of the seven contacts that were calculated under 0.35 eV measure 0.49 to 0.60. The ordered alloys, InAs, GaSb, AlSb, AlP, BP, BAs, BeTe, CdSe, the polar faces of CdS, compound contacts on any of these but Si and Ge, hole barriers, interface energies and the effect of changing the face are unchecked.", "properties": {"electron barrier": {"bar": "missed, with an error in a change of 0.42 eV, against a bar of 0.40 and 1.50 for predicting no change, once two partly finished cases are counted", "least_change_taken_as_resolved": "0.45 eV"}}, "failed": {"a barrier's change between two contacts on one III–V crystal": "an error in a change of 0.22 eV, against a bar of 0.40 and 0.17 for predicting no change", "a barrier's change between two nitrides or other such compounds on Si or Ge": "an error in a change of 0.36 eV, against a bar of 0.40 and 0.26 for predicting no change"}}, "notes": ["every interface is clean and at 0 K; the search lets the outer 3 to 4 Å of each crystal mix, which for a reactive metal can take up most or all of the contact, as that may be only 11 Å thick", "the search is short and can miss the lowest arrangement, and the barriers have no image lowering or band bending", "the k-mesh is shifted to leave out the zone's centre, so states at a band's very edge aren't sampled; a negative barrier means that the Fermi level lies in the band, and its size is rough", "VASP supplied the band edges' small steps from the k-mesh to the true extrema, and the spin–orbit shift", "the two mixed elements' chemical potentials differ as the energies of formation of InP and AlP do, or as nearly as the contact allows", "InAlP₂ is an ordered crystal, which stands for the alloy with equal parts"], "caution": "Some of these results are doubtful; see the notes after them.", "electron_barrier_eV": 1.17, "hole_barrier_eV": 1.07, "hse06_band_gap_eV": 2.23, "interface_energy_J_per_m2": -0.19, "interface_energy_with_no_reservoir_J_per_m2": 0.83, "values_are": "means over the cells", "cells_without_a_result": 0, "barrier_standard_error_eV": 0.14, "barrier_standard_error_is": "from the 0.14 eV by which such a contact's cells usually scatter", "chemical_potentials_against_the_elements_eV": {"In": -0.36, "Al": -1.1, "P": -0.36, "Zr": -0.7, "Si": -1.17}, "cells": [{"contact_face": "(10-10)", "contact_strains_percent": [6.4, 1.8], "area_angstrom2": 96.6, "formula": "Al24In24P56Si16Zr40", "electron_barrier_eV": 1.17, "hole_barrier_eV": 1.07, "interface_energy_J_per_m2": -0.19, "depth_of_the_deepest_atom_whose_bonding_differs_from_the_bulks_angstrom": 4.2, "k_mesh": [6, 2, 1], "largest_force_eV_per_angstrom": 0.065, "relaxation_settled": true, "thickest_mixed_layer_angstrom": 4.2, "contact_atoms": 56, "contact_atoms_over_3.6_angstrom_from_the_semiconductors": 21, "structure_from_the_learned_potential": {"lattice_angstrom": [[4.012, 4.012, 0.0], [-12.035, 12.035, 0.0], [4.705, -3.45, 36.374]], "species": ["Zr", "Si", "Zr", "Si", "Zr", "Zr", "Si", "Si", "P", "Zr", "Zr", "Zr", "Zr", "Zr", "Zr", "Zr", "P", "Zr", "P", "P", "P", "P", "Zr", "In", "In", "In", "In", "In", "In", "P", "P", "P", "P", "P", "P", "Al", "Al", "Al", "Al", "Al", "Al", "P", "P", "P", "P", "P", "P", "In", "In", "In", "In", "In", "In", "P", "P", "P", "P", "P", "P", "Al", "Al", "Al", "Al", "Al", "Al", "P", "P", "P", "P", "P", "P", "In", "In", "In", "In", "In", "In", "P", "P", "P", "P", "P", "P", "Al", "Al", "Al", "Al", "Al", "Al", "P", "P", "P", "P", "P", "P", "In", "In", "In", "In", "In", "In", "P", "P", "P", "P", "P", "Al", "Al", "Al", "Al", "Al", "P", "P", "P", "P", "P", "P", "P", "P", "Zr", "Zr", "Zr", "Zr", "Al", "Zr", "Zr", "Zr", "P", "Zr", "Si", "Zr", "Zr", "Si", "Zr", "Si", "Si", "Zr", "Zr", "Zr", "Zr", "Zr", "Zr", "Zr", "Zr", "Si", "Si", "Si", "Si", "Si", "Si", "Si", "Si", "Zr", "Zr", "Zr", "Zr", "Zr", "Zr", "Zr", "Zr"], "cartesian_positions_angstrom": [[-9.111, 9.96, -14.827], [-7.812, 12.686, -14.774], [-3.966, 8.717, -14.752], [-5.256, 5.991, -14.708], [-3.157, 3.826, -14.713], [2.073, 2.729, -14.683], [-1.891, 6.635, -14.67], [-11.222, 11.998, -14.658], [-0.54, 3.321, -14.558], [-6.078, 11.108, -13.29], [-6.661, 7.51, -12.909], [-0.827, 1.485, -12.818], [-0.392, 5.153, -12.81], [-7.47, 14.25, -12.492], [-3.596, 6.269, -12.461], [-1.595, 8.28, -12.448], [-8.252, 9.666, -12.459], [-9.444, 12.233, -12.416], [-4.426, 9.083, -12.236], [-2.91, 3.574, -12.101], [1.777, 3.047, -12.078], [-6.976, 12.209, -11.032], [-6.187, 9.924, -10.323], [-4.228, 11.931, -10.301], [2.104, 5.849, -9.998], [-1.916, 9.823, -9.875], [-1.878, 6.583, -9.89], [-10.034, 13.671, -9.764], [-10.127, 10.611, -9.723], [-4.148, 9.937, -8.388], [0.096, 6.042, -8.37], [-8.001, 9.951, -8.336], [-3.892, 6.052, -8.318], [-0.005, 2.049, -8.256], [-8.082, 14.113, -8.178], [-3.937, 4.039, -7.038], [-4.004, 8.004, -6.991], [-0.003, 4.074, -7.011], [-4.037, 11.946, -7.009], [-8.007, 12.024, -7.002], [-0.044, 0.061, -6.917], [-6.022, 12.017, -5.693], [-10.021, 12.031, -5.698], [-1.96, 8.033, -5.727], [-6.03, 8.01, -5.706], [1.967, 4.028, -5.666], [-1.981, 4.02, -5.692], [-6.018, 10.03, -4.14], [-6.018, 14.041, -4.14], [-2.006, 6.018, -4.14], [-2.006, 10.03, -4.14], [-10.03, 14.041, -4.14], [2.006, 6.018, -4.14], [-4.012, 10.03, -2.588], [-8.024, 10.03, -2.588], [0.0, 6.018, -2.588], [-4.012, 6.018, -2.588], [-8.024, 14.041, -2.588], [0.0, 2.006, -2.588], [-4.012, 12.035, -1.294], [-8.024, 12.035, -1.294], [0.0, 8.024, -1.294], [-4.012, 8.024, -1.294], [0.0, 0.0, -1.294], [0.0, 4.012, -1.294], [-6.018, 12.035, 0.0], [-10.03, 12.035, 0.0], [-2.006, 8.024, 0.0], [-6.018, 8.024, 0.0], [2.006, 4.012, 0.0], [-2.006, 4.012, 0.0], [-6.018, 10.03, 1.552], [-6.018, 14.041, 1.552], [-2.006, 6.018, 1.552], [-2.006, 10.03, 1.552], [-10.03, 14.041, 1.552], [2.006, 6.018, 1.552], [-4.012, 10.03, 3.104], [-8.024, 10.03, 3.104], [0.0, 6.018, 3.104], [-4.012, 6.018, 3.104], [-8.024, 14.041, 3.104], [0.0, 2.006, 3.104], [-4.012, 12.035, 4.398], [-8.024, 12.035, 4.398], [0.0, 8.024, 4.398], [-4.012, 8.024, 4.398], [0.0, 0.0, 4.398], [0.0, 4.012, 4.398], [-5.987, 11.968, 5.692], [-10.045, 12.11, 5.679], [-2.008, 8.036, 5.719], [-5.968, 8.001, 5.706], [1.968, 3.985, 5.699], [-2.031, 3.997, 5.693], [-10.006, 10.039, 7.087], [-5.399, 6.014, 7.252], [1.773, 6.001, 7.224], [-2.502, 6.009, 7.247], [-5.627, 9.966, 7.292], [1.773, 2.036, 7.317], [-7.887, 10.074, 8.498], [-8.053, 14.124, 8.602], [-0.341, 5.785, 8.685], [-0.299, 1.887, 8.932], [-3.375, 10.335, 8.963], [-7.943, 12.068, 9.678], [-7.95, 8.385, 10.095], [-0.844, 3.9, 10.125], [-7.965, 15.864, 10.189], [-0.73, 7.413, 10.323], [-2.287, 9.253, 10.59], [-2.958, 4.913, 10.618], [-6.006, 11.896, 10.99], [-9.844, 12.019, 11.054], [-7.183, 8.967, 12.282], [-3.333, 8.368, 12.308], [-8.605, 14.986, 12.402], [-0.432, 3.196, 12.425], [-1.768, 5.834, 12.672], [-9.888, 9.915, 12.734], [-7.902, 11.942, 12.738], [-5.385, 6.811, 12.736], [-3.705, 3.724, 12.802], [-4.856, 10.565, 13.079], [1.112, 1.185, 13.179], [1.581, 4.76, 13.231], [-2.894, 10.863, 14.76], [-2.252, 8.28, 14.765], [-3.557, 5.52, 14.775], [-7.464, 9.459, 14.896], [-1.411, 3.499, 14.852], [-6.243, 12.192, 14.912], [-8.272, 14.364, 14.934], [-9.573, 11.645, 14.94], [-0.068, 6.2, 14.892], [1.433, 4.625, 16.551], [-4.673, 10.616, 16.581], [0.88, 1.129, 16.581], [-5.076, 7.155, 16.536], [-9.876, 9.884, 17.136], [-3.862, 3.898, 17.091], [-7.883, 11.905, 17.188], [-1.844, 5.887, 17.064], [-8.71, 14.741, 17.546], [-2.681, 8.695, 17.494], [-1.03, 3.057, 17.519], [-7.054, 9.098, 17.566], [0.312, 5.707, 18.973], [-5.664, 11.731, 19.009], [-10.1, 12.063, 18.985], [-4.004, 6.068, 18.941], [-0.871, 0.868, 19.391], [-6.856, 6.893, 19.349], [1.151, 2.86, 19.395], [-4.862, 8.908, 19.384], [-7.615, 13.688, 19.975], [-1.6, 7.651, 19.885], [-2.122, 4.136, 19.974], [-8.142, 10.104, 19.991]]}, "structure_relaxed_in_r2scan": {"lattice_angstrom": [[4.012, 4.012, 0.0], [-12.035, 12.035, 0.0], [4.707, -3.454, 36.312]], "species": ["Zr", "Si", "Zr", "Si", "Zr", "Zr", "Si", "Si", "P", "Zr", "Zr", "Zr", "Zr", "Zr", "Zr", "Zr", "P", "Zr", "P", "P", "P", "P", "Zr", "In", "In", "In", "In", "In", "In", "P", "P", "P", "P", "P", "P", "Al", "Al", "Al", "Al", "Al", "Al", "P", "P", "P", "P", "P", "P", "In", "In", "In", "In", "In", "In", "P", "P", "P", "P", "P", "P", "Al", "Al", "Al", "Al", "Al", "Al", "P", "P", "P", "P", "P", "P", "In", "In", "In", "In", "In", "In", "P", "P", "P", "P", "P", "P", "Al", "Al", "Al", "Al", "Al", "Al", "P", "P", "P", "P", "P", "P", "In", "In", "In", "In", "In", "In", "P", "P", "P", "P", "P", "Al", "Al", "Al", "Al", "Al", "P", "P", "P", "P", "P", "P", "P", "P", "Zr", "Zr", "Zr", "Zr", "Al", "Zr", "Zr", "Zr", "P", "Zr", "Si", "Zr", "Zr", "Si", "Zr", "Si", "Si", "Zr", "Zr", "Zr", "Zr", "Zr", "Zr", "Zr", "Zr", "Si", "Si", "Si", "Si", "Si", "Si", "Si", "Si", "Zr", "Zr", "Zr", "Zr", "Zr", "Zr", "Zr", "Zr"], "cartesian_positions_angstrom": [[-9.077, 9.944, -14.782], [-7.766, 12.685, -14.745], [-3.924, 8.74, -14.732], [-5.263, 5.994, -14.691], [-3.137, 3.841, -14.674], [2.088, 2.75, -14.668], [-1.856, 6.647, -14.652], [-11.255, 12.003, -14.62], [-0.519, 3.313, -14.535], [-6.052, 11.138, -13.202], [-6.654, 7.524, -12.857], [-0.818, 1.497, -12.774], [-0.404, 5.135, -12.768], [-7.446, 14.25, -12.464], [-3.568, 6.269, -12.453], [-1.586, 8.272, -12.413], [-8.263, 9.657, -12.419], [-9.431, 12.244, -12.435], [-4.423, 9.025, -12.216], [-2.905, 3.552, -12.101], [1.832, 3.009, -12.065], [-6.984, 12.211, -10.964], [-6.227, 9.924, -10.3], [-4.138, 11.806, -10.342], [2.059, 5.846, -10.004], [-1.899, 9.76, -9.868], [-1.873, 6.566, -9.901], [-10.037, 13.683, -9.767], [-10.09, 10.618, -9.739], [-4.172, 9.946, -8.386], [0.081, 6.036, -8.357], [-8.017, 9.936, -8.336], [-3.9, 6.052, -8.32], [-0.024, 2.032, -8.277], [-8.062, 14.113, -8.198], [-3.95, 4.038, -7.031], [-4.026, 7.984, -6.982], [-0.01, 4.054, -7.015], [-4.054, 11.94, -6.996], [-8.007, 12.035, -7.012], [-0.051, 0.053, -6.924], [-6.034, 12.02, -5.688], [-10.024, 12.033, -5.703], [-1.98, 8.036, -5.725], [-6.044, 8.01, -5.704], [1.962, 4.026, -5.669], [-1.988, 4.019, -5.69], [-6.018, 10.03, -4.14], [-6.018, 14.041, -4.14], [-2.006, 6.018, -4.14], [-2.006, 10.03, -4.14], [-10.03, 14.041, -4.14], [2.006, 6.018, -4.14], [-4.012, 10.03, -2.588], [-8.024, 10.03, -2.588], [0.0, 6.018, -2.588], [-4.012, 6.018, -2.588], [-8.024, 14.041, -2.588], [0.0, 2.006, -2.588], [-4.012, 12.035, -1.294], [-8.024, 12.035, -1.294], [0.0, 8.024, -1.294], [-4.012, 8.024, -1.294], [0.0, 0.0, -1.294], [0.0, 4.012, -1.294], [-6.018, 12.035, 0.0], [-10.03, 12.035, 0.0], [-2.006, 8.024, 0.0], [-6.018, 8.024, 0.0], [2.006, 4.012, 0.0], [-2.006, 4.012, 0.0], [-6.018, 10.03, 1.552], [-6.018, 14.041, 1.552], [-2.006, 6.018, 1.552], [-2.006, 10.03, 1.552], [-10.03, 14.041, 1.552], [2.006, 6.018, 1.552], [-4.012, 10.03, 3.104], [-8.024, 10.03, 3.104], [0.0, 6.018, 3.104], [-4.012, 6.018, 3.104], [-8.024, 14.041, 3.104], [0.0, 2.006, 3.104], [-4.012, 12.035, 4.398], [-8.024, 12.035, 4.398], [0.0, 8.024, 4.398], [-4.012, 8.024, 4.398], [0.0, 0.0, 4.398], [0.0, 4.012, 4.398], [-5.982, 11.972, 5.697], [-10.046, 12.108, 5.68], [-2.005, 8.036, 5.715], [-5.973, 8.004, 5.705], [1.967, 3.991, 5.707], [-2.031, 3.992, 5.696], [-10.012, 10.043, 7.09], [-5.387, 6.014, 7.242], [1.755, 5.999, 7.244], [-2.513, 6.007, 7.232], [-5.66, 9.966, 7.282], [1.757, 2.033, 7.311], [-7.899, 10.095, 8.518], [-8.065, 14.114, 8.6], [-0.366, 5.781, 8.705], [-0.308, 1.886, 8.936], [-3.412, 10.328, 8.918], [-7.962, 12.083, 9.713], [-7.943, 8.368, 10.077], [-0.876, 3.898, 10.122], [-7.984, 15.857, 10.178], [-0.774, 7.375, 10.368], [-2.342, 9.26, 10.566], [-2.989, 4.89, 10.657], [-5.987, 11.846, 11.014], [-9.889, 12.113, 11.101], [-7.208, 8.943, 12.273], [-3.333, 8.344, 12.342], [-8.59, 15.018, 12.411], [-0.477, 3.247, 12.466], [-1.758, 5.829, 12.709], [-9.903, 9.934, 12.707], [-7.908, 11.95, 12.751], [-5.469, 6.847, 12.705], [-3.716, 3.748, 12.821], [-4.869, 10.536, 13.056], [1.111, 1.282, 13.223], [1.628, 4.819, 13.17], [-2.905, 10.843, 14.758], [-2.248, 8.278, 14.772], [-3.588, 5.518, 14.779], [-7.458, 9.434, 14.857], [-1.406, 3.531, 14.861], [-6.217, 12.196, 14.909], [-8.253, 14.381, 14.909], [-9.58, 11.637, 14.933], [-0.052, 6.223, 14.875], [1.505, 4.651, 16.496], [-4.677, 10.592, 16.563], [0.903, 1.179, 16.556], [-5.098, 7.162, 16.528], [-9.871, 9.89, 17.117], [-3.855, 3.926, 17.058], [-7.874, 11.907, 17.144], [-1.823, 5.898, 17.052], [-8.678, 14.74, 17.536], [-2.693, 8.671, 17.517], [-1.01, 3.086, 17.529], [-7.045, 9.108, 17.547], [0.341, 5.716, 18.938], [-5.663, 11.719, 18.971], [-10.089, 12.076, 18.962], [-3.994, 6.12, 18.904], [-0.838, 0.875, 19.367], [-6.852, 6.906, 19.359], [1.175, 2.88, 19.396], [-4.866, 8.92, 19.422], [-7.575, 13.692, 19.965], [-1.546, 7.642, 19.884], [-2.11, 4.18, 19.976], [-8.156, 10.098, 19.978]]}}], "notes_on_the_results": {"notes": ["in cell 1 the two interfaces together are rich in the semiconductor's anions, as the search could choose among a face's endings and add atoms; a real contact with fewer to draw on could have another barrier", "in its cell the two crystals have mixed, so the interface isn't abrupt: the barrier there is that of the mixed layer found, and not of the contact's own crystal and face, and the interface energy includes the heat of that reaction, as far as this thin cell and short search let it go", "the search could add or remove atoms at the chemical potentials given, as if from a reservoir, and the interface energy includes what that gained; had the two crystals been their only source, with pure elements left over or the alloy's proportions shifted, the same cells would give 0.83 J/m², or less if those elements reacted in turn", "along (001) this ordered alloy is a stack of pure planes, and the search tried only three of each face's four endings, so which parent compound's layer meets the contact, and a surplus of up to a plane, may come from that limit or from only a slight preference"]}, "run_times": ["structure search with the learned potential PET-MAD (160 atoms): 738 s on 16 vCPUs (AMD EPYC).", "r²SCAN relaxation in our DFT code (160 atoms): 361 s on 16 vCPUs (Intel Xeon).", "r²SCAN single point in our DFT code (160 atoms): 1,116 s on 16 vCPUs (Intel Xeon)."]}